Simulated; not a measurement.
{"formula": "YMgCrS4", "space_group": "Imma", "property": "refractive index and optical absorption", "method": {"name": "r²SCAN by independent particles, moved to HSE06's gap, without excitons, local fields, phonons or spin–orbit coupling", "program": "dft", "known_error": "We have no test on magnets, and in our tests on 54 other crystals with direct gaps over 1.2 eV, it missed the refractive index measured below the gap by 3% on average."}, "notes": ["In a magnet one shift for all transitions is crude, and those within an ion's own shell, which colour many such crystals, are missing.", "HSE06 can open a false gap in a magnetic chalcogenide, pnictide or intermetallic compound of V, Cr, Fe, Co or Ni that is really a metal, or make a real gap far too wide: in one of our tests three times the measured one.", "The onsets share the error of HSE06's gap. In our tests on 44 magnetic insulators of 3d metals, HSE06 missed the measured gap, mostly an edge of absorption, by 0.7 eV on average, and was usually too wide.", "The remaining notes are on the crystal's structure and ground state.", "r²SCAN can choose the wrong magnetic order, or give one to a crystal that really has none."], "caution": "The crystal's structure or ground state is in some doubt; see the notes after the results.", "structure": {"cell": {"a": 7.458, "b": 7.632, "c": 10.681}, "sites": [["Y", "4a", 0, 0, 0], ["Mg", "4e", 0, 0.25, 0.623], ["Cr", "4c", 0.25, 0.25, 0.25], ["S", "8h", 0, 0.0321, 0.2538], ["S", "8i", 0.2499, 0.25, 0.0209]], "relaxed_in": "r²SCAN", "starting_structure": "a calculated one from the Materials Project"}, "values": {"refractive_index_at_long_wavelengths": 2.43, "electronic_permittivity": 5.89, "refractive_index_at_589_nm": 2.63, "refractive_index_at_589_nm_by_polarisation": {"along a": 2.68, "along b": 2.6, "along c": 2.6}, "birefringence_at_long_wavelengths": 0.054, "birefringence_at_589_nm": 0.087, "abbe_number": null, "onset_of_direct_absorption_at_1_per_μm_eV": 2.61, "onset_above_band_gap_eV": 0.24, "onset_of_direct_absorption_at_10_per_μm_eV": 2.96, "direct_absorption_at_589_nm_per_μm": 0, "efficiency_of_an_ideal_solar_cell_0.5_μm_thick_by_direct_absorption_percent": 9.4}, "ground_state": {"method": "r²SCAN", "program": "dft", "energy_above_hull_meV_per_atom": 74, "magnetic_order": "antiferromagnetic"}, "notes_on_the_results": {"notes": ["Every transition is moved up by 0.67 eV, which makes the least direct gap 2.55 eV, as in HSE06. The band gap in HSE06 is 2.37 eV, and without phonons nothing is absorbed between the two.", "The transition across r²SCAN's least direct gap is forbidden or nearly so: its Kane energy 2|p|²/m is under 0.01 eV. The first transition at that point whose mean Kane energy is 1 eV or more lies 1.67 eV higher.", "The polarisations' onsets lie close together: their spread, from where one reaches 1 per μm to where all do, is 0.01 eV.", "Up to 10 eV, the mean ε₂, smoothed by 0.1 eV, has peaks of 3.1 at 3.2 eV, 6.5 at 4.3 eV and 6.4 at 7.4 eV.", "The mean index rises by 0.2641 from 656 to 486 nm, for an Abbe number of 6.2, which doesn't count, since the crystal absorbs at or near those wavelengths.", "Sunlight (AM1.5G) offers 7.9 mA/cm² above the band gap of 2.37 eV, of which a film 500 nm thick on a mirror, with no reflection at its front, absorbs 5.0 by direct transitions. With only the radiative loss of a perfect absorber with that gap, a film's efficiency would be 9.4%.", "The remaining notes are on the crystal's structure and ground state.", "Without a U, the gap in r²SCAN of a compound with moments on an open d shell can be several times too narrow."]}, "run_times": {"this_property": ["HSE06 single point with band energies (28 atoms, 18 k-points, bands at 8 k-points, spin-polarised): 71 s on 32 vCPUs (AMD EPYC).", "r²SCAN single point with independent-particle optics, 2 runs (28 atoms, 64 k-points, spin-polarised): 48 s (1 k-point for the optics, 86 empty bands) and 31 min (154 empty bands, k·p interpolation between the k-points) on 16 vCPUs (AMD EPYC).", "Together these used 9.2 vCPU-hours."]}}